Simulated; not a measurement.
{"formula": "TlPF6", "space_group": "R-3m", "property": "electric field gradients and quadrupole couplings", "method": {"name": "r²SCAN", "program": "dft", "known_error": "In our tests on 74 crystals, 83 quadrupole couplings of various elements lay typically 10% from the measured ones, and within 25% four times in five, though small ones can be far off."}, "notes": ["The gradients are for atoms at rest. Vzz is the tensor's principal value of largest size.", "Spin–orbit coupling is left out, which can move the gradients at and beside Tl. In our tests it moved some heavy elements' by next to nothing, and Bi's in Bi₂Se₃ by over half.", "We haven't compared a gradient at Tl with measurement, so the known error doesn't cover it.", "The remaining notes are on the crystal's structure and ground state.", "Without spin–orbit coupling, the gap in r²SCAN of a halide of Tl or Pb is typically about 10% too narrow.", "With spin–orbit coupling a gap in r²SCAN is usually too narrow, so it needn't be nearer the real one than the gap without."], "values": {"sites": {"Tl": {"Vzz_1e21_V_per_m2": 3.32, "asymmetry": 0.0}, "P": {"Vzz_1e21_V_per_m2": -0.056, "asymmetry": 0.0}, "F": {"Vzz_1e21_V_per_m2": 18.7, "asymmetry": 0.07, "Vzz_axis": "towards a neighbouring P"}}}, "structure": {"cell": {"a": 5.356, "c": 14.43}, "sites": [["Tl", "3a", 0, 0, 0], ["P", "3b", 0, 0, 0.5], ["F", "18h", 0.1425, 0.8575, 0.4353]], "relaxed_in": "r²SCAN", "starting_structure": "a calculated one from the Materials Project"}, "ground_state": {"method": "r²SCAN", "program": "dft", "energy_above_hull_meV_per_atom": 0, "magnetic_order": "none"}, "notes_on_the_results": {"notes": ["Among the atoms of F, Vzz lies along 3 different directions.", "By Löwdin's projections, F's p orbital along the axis of Vzz holds 1.69 electrons, and the two across it 1.94 each on average. These counts move charge from anions to cations, so they compare only between sites with like neighbours, and to about 0.03 electron. In our tests such counts followed large changes of a gradient, but not always those of about 10%."]}, "run_times": {"this_property": ["r²SCAN single point with electric field gradients (8 atoms, 7×7×7 k-mesh): 5 s on 4 vCPUs (Intel Xeon).", "r²SCAN single point (8 atoms, 7×7×7 k-mesh): 13 s on 4 vCPUs (Intel Xeon).", "Together these used 72 vCPU-seconds."]}}